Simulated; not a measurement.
{"formula": "Ag4HgGe2S7", "space_group": "Cc", "property": "Seebeck coefficient against doping and temperature", "of": {"carriers": "holes"}, "method": {"name": "Boltzmann equation at a constant relaxation time, on r²SCAN's bands with spin–orbit coupling", "program": "The DFT code and BoltzTraP2 26.3.1", "known_error": "In our tests on 18 doped crystals with gaps under 1 eV in r²SCAN, it missed 76 measured coefficients by 24 μV/K in the median, and nine in ten by under 100. Our checks add no k-points between the lines that a note describes, so a value can occasionally be off by several times what they show, above all where many bands cross near an edge, as in a supercell."}, "notes": ["Each mass is that of one parabolic band with as many holes and the same conductivity or Seebeck coefficient. Those are of the holes alone, and count the undoped crystal's own among them.", "The values without an axis are for grains of all orientations side by side. In so low a symmetry the axes are the conductivity's principal ones, which are found anew at each doping and temperature.", "While one sign of carrier conducts, the coefficient depends on how the relaxation time changes with energy, and not on its length. The second set of values has scattering in proportion to the density of states, which in doped crystals missed measurements by more, nearly always falling short, and sometimes had the wrong sign.", "The highest power factor is sought among the dopings of 10¹⁷ to 10²¹ per cm³ that give the coefficient the carriers' own sign, and leave the Fermi level within 0.5 eV of the gap.", "Doping only moves the Fermi level in the static crystal's bands, which is crude at 10²¹ per cm³. Phonon drag and polarons are left out, and whether the crystal can be so doped or so heated isn't calculated.", "The remaining notes are on the crystal's structure and ground state.", "r²SCAN puts Cu's and Ag's filled d levels too high, so such a compound's gap is typically 0.6 to 1.1 eV too narrow, and can close."], "caution": "Some of these results are doubtful; see the notes after them.", "values": {"net_doping_per_cm3": [1e+18, 1e+19, 1e+20, 1e+21], "seebeck_coefficient_microvolt_per_K": {"300 K": [584, 386, 193, 40], "600 K": [662, 465, 269, 88], "900 K": [10, 499, 318, 129]}, "seebeck_coefficient_with_scattering_by_density_of_states_microvolt_per_K": {"300 K": [544, 346, 152, -26], "600 K": [575, 416, 218, 25], "900 K": [-568, 51, 260, 71]}, "seebeck_coefficient_by_axis_microvolt_per_K": {"best conducting": {"300 K": [572, 374, 177, 55], "600 K": [671, 473, 277, 91], "900 K": [129, 506, 319, 125]}, "second": {"300 K": [592, 394, 202, 13], "600 K": [645, 448, 251, 75], "900 K": [105, 492, 307, 124]}, "third": {"300 K": [624, 427, 240, 50], "600 K": [696, 502, 304, 112], "900 K": [-324, 496, 350, 160]}}, "conductivity_over_relaxation_time_1e18_per_ohm_m_s": {"300 K": [0.018, 0.18, 1.7, 8.9], "600 K": [0.011, 0.11, 1.0, 6.4], "900 K": [0.014, 0.067, 0.64, 4.7]}, "conductivity_over_relaxation_time_by_axis_1e18_per_ohm_m_s": {"best conducting": {"300 K": [0.026, 0.26, 2.4, 14], "600 K": [0.015, 0.15, 1.4, 9.8], "900 K": [0.017, 0.096, 0.92, 6.9]}, "second": {"300 K": [0.023, 0.23, 2.2, 9.2], "600 K": [0.014, 0.14, 1.3, 7.0], "900 K": [0.015, 0.081, 0.76, 5.2]}, "third": {"300 K": [0.0037, 0.037, 0.37, 3.5], "600 K": [0.0031, 0.031, 0.31, 2.4], "900 K": [0.01, 0.023, 0.22, 1.8]}}, "undoped_seebeck_coefficient_microvolt_per_K": {"600 K": -661, "900 K": -468}, "undoped_seebeck_coefficient_with_scattering_by_density_of_states_microvolt_per_K": {"600 K": -734, "900 K": -471}, "undoped_seebeck_coefficient_by_axis_microvolt_per_K": {"best conducting": {"600 K": -718, "900 K": -497}, "second": {"600 K": -608, "900 K": -446}, "third": {"600 K": -643, "900 K": -454}}, "undoped_conductivity_over_relaxation_time_1e18_per_ohm_m_s": {"600 K": 0.00092, "900 K": 0.032}, "undoped_conductivity_over_relaxation_time_by_axis_1e18_per_ohm_m_s": {"best conducting": {"600 K": 0.0011, "900 K": 0.038}, "second": {"600 K": 0.00086, "900 K": 0.029}, "third": {"600 K": 0.00085, "900 K": 0.029}}, "undoped_carriers_of_each_sign_per_cm3": {"600 K": 6200000000000000.0, "900 K": 2.5e+17}, "fermi_level_below_the_valence_band_top_eV": {"300 K": [-0.12, -0.06, 0.01, 0.12], "600 K": [-0.3, -0.18, -0.06, 0.09], "900 K": [-0.51, -0.33, -0.15, 0.05]}, "conductivity_mass_in_electron_masses": {"300 K": [1.6, 1.6, 1.7, 3.2], "600 K": [2.6, 2.7, 2.8, 4.4], "900 K": [4.3, 4.3, 4.4, 6.1]}, "seebeck_mass_in_electron_masses": {"300 K": [2.0, 2.0, 1.9, 1.3], "600 K": [1.9, 1.9, 1.8, 1.6], "900 K": [1.8, 1.8, 1.8, 1.7]}, "highest_power_factor_over_relaxation_time_1e10_W_per_m_K2_s": {"300 K": 6.2, "600 K": 8.7, "900 K": 9.3}, "doping_at_that_power_factor_per_cm3": {"300 K": 1e+20, "600 K": 3e+20, "900 K": 4e+20}, "seebeck_coefficient_at_that_power_factor_microvolt_per_K": {"300 K": 171, "600 K": 189, "900 K": 193}, "gap_of_these_bands_eV": 0.91}, "structure": {"cell": {"a": 17.621, "b": 6.818, "c": 10.585, "beta": 92.79}, "sites": [["Ag", "4a", 0, 0.1067, 0], ["Ag", "4a", 0.0644, 0.2815, 0.3645], ["Ag", "4a", 0.2144, 0.3136, 0.0716], ["Ag", "4a", 0.2775, 0.1711, 0.4555], ["Hg", "4a", 0.4293, 0.1648, 0.186], ["Ge", "4a", 0.1385, 0.179, 0.7119], ["Ge", "4a", 0.3487, 0.3291, 0.7844], ["S", "4a", 0.0495, 0.3299, 0.8215], ["S", "4a", 0.1074, 0.1254, 0.1683], ["S", "4a", 0.1638, 0.3384, 0.5404], ["S", "4a", 0.2439, 0.1703, 0.8556], ["S", "4a", 0.3147, 0.3594, 0.2522], ["S", "4a", 0.3902, 0.1855, 0.6122], ["S", "4a", 0.4342, 0.2882, 0.9418]], "relaxed_in": "r²SCAN", "starting_structure": "a calculated one from the Materials Project"}, "ground_state": {"method": "r²SCAN", "program": "dft", "energy_above_hull_meV_per_atom": 3, "magnetic_order": "none"}, "notes_on_the_results": {"notes": ["The undoped crystal's own electrons and holes change the coefficient by 10 μV/K or more up to 10¹⁹ per cm³ at 900 K, and the second set's often at heavier doping and lower temperature too. Those values hang on the gap, and on giving electrons and holes the same relaxation time. r²SCAN usually makes a gap too narrow. HSE06 gives these bands a gap of 1.62 eV.", "The bands have a gap of 0.91 eV, against a gap of 0.92 eV without spin–orbit coupling.", "Within 0.3 eV of their top, the valence bands have maxima at a point near k = (0.02, 0.55, 0) (2 valleys, in one spin–orbit branch), at the zone-boundary point k = (0.5, 0.5, 0) (one valley, in one spin–orbit branch, 0.01 eV lower), at Γ (one valley, 0.07 eV lower), at Γ (one valley, 0.17 eV lower) and further off at other points. Here k is in the reciprocal axes of the conventional cell. Valleys with a barrier of under 15 meV between them count as one. Where the coupling parts the spins, a valley that is named for a point may lie beside it. Where two bands cross, the interpolation can make the crossing look like a valley.", "The sums count the calculated bands' states within 1.2 eV of the band edges, with BoltzTraP2's limit on the Fermi function's argument (fd._FD_XMAX) set to 60. For the second set, our script finds the mean squared velocity at each energy in bins of 0.005 meV, on up to eight randomly shifted k-meshes.", "BoltzTraP2 interpolated the bands from 312 k-points that symmetry leaves distinct, and misses further points near the edges by about 2 meV. The crystal's lattice planes lie up to 10.6 Å apart, so each k-point near a band edge was put on a line of 12 across the zone, at right angles to those planes. As a check, the sums were repeated with lines of half as many, and with a Fourier series that is smoother from one line to the next, each time with other random shifts. That changes the given tables of Seebeck coefficients and conductivities by 5% or less, with a coefficient's size taken as at least 86 μV/K and at most 500.", "The undoped values hang on the gap, and the coefficient above all on the assumption that electrons and holes have the same relaxation time. At 600 K they hold only for a perfect crystal, since a real one's defects can outnumber so few carriers. At 300 K so few carriers cross the gap that they aren't given."]}, "run_times": {"this_property": ["r²SCAN+SOC single point with band energies, 4 runs (28 atoms, 30 k-points): from 57 s (bands at 5 k-points) to 3.7 min (bands at 90 k-points) on 16 vCPUs (AMD EPYC), summing to 7.6 min.", "r²SCAN+SOC single point with band energies, 2 runs (28 atoms, 30 k-points): 8.5 min (bands at 115 k-points) and 11 min (bands at 116 k-points) on 16 vCPUs (Intel Xeon).", "BoltzTraP2, band interpolation and Boltzmann transport, 3 runs (28 atoms, 30 bands): from 33 s to 58 s (both of those: 312 irreducible k-points) on 4 vCPUs (Intel Xeon), summing to 2.3 min.", "BoltzTraP2, band interpolation and search for valleys (28 atoms, 30 bands, 87 irreducible k-points): 8 s on 4 vCPUs (AMD EPYC).", "Together these used 7.4 vCPU-hours."]}}